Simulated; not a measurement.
{"formula": "Si2CN4", "space_group": "Aea2", "property": "a dopant's or impurity's charge states, levels and formation energy", "of": {"defect": "La on C's site"}, "series": ["Guests on C's site in Si2CN4 (Aea2)", "La on C's site in different crystals"], "results": {"r²SCAN": {"method": {"name": "r²SCAN supercell at one k-point, searched from several starting structures in PBEsol, corrected for its size, and set against HSE06's band edges, with the energies of the states that are stable or nearly so from a larger supercell of 168 atoms", "program": "VASP 6.6.1 for the supercells and the alignment of the band edges, and our DFT code for the host's permittivities, gap in HSE06 and competing phases, with our own scripts for the search, the relaxations and the size correction", "known_error": "As it's run here, 23 levels of single acceptors were 0.20 eV from measured ones on average, or 48% of their mean depth, and mostly too deep. It gave no value for 1 more, which may be the harder ones. The tests of the method as it's run here weren't blind: the calculation, and our rules for which values count, were refined after results on those cases had been seen, though nothing was fitted to them. With earlier builds and no larger supercell, a blind test missed our pass mark on 15 acceptors, whose depths were 0.20 eV from measured ones on average (75% of the mean depth), and mostly too large. Localised holes have come out as much as 0.8 eV too deep, which for Zn in Ga₂O₃ was 108% of the measured depth. Formation energies were checked only for 8 interstitial 3d metals in Si, and were 0.43 eV (16%) from measured ones on average, and mostly too low.", "formation_energies": "They are VASP's, all raised by 0.05 eV, which is our DFT code's difference from it on single points at a charge of −1, each with its own elements. That is because VASP's PAW files here are lighter."}, "values": {"host_band_gap_in_HSE06_eV": 5.77, "stable_charges": [3, 2, 1, 0, -1, -2], "further_charges_may_be_stable": true, "transition_levels": [{"charges": "+3/+2", "above_valence_band_eV": 1.16, "below_conduction_band_eV": 4.62}, {"charges": "+2/+1", "above_valence_band_eV": 1.73, "below_conduction_band_eV": 4.04}, {"charges": "+1/0", "above_valence_band_eV": null, "below_conduction_band_eV": null}, {"charges": "0/-1", "rests_on": "the carrier's orbital in the distorted cell without it, which avoids self-interaction", "above_valence_band_eV": 2.69, "below_conduction_band_eV": 3.08, "kind": "hole localised at the defect"}, {"charges": "-1/-2", "above_valence_band_eV": 4.54, "below_conduction_band_eV": 1.23}], "formation_energy_with_fermi_level_at_valence_band_top_eV": {"+3": 0.73, "+2": 1.88, "+1": 3.62, "0": 5.36, "-1": 8.05, "-2": 12.59}, "formation_energy_with_fermi_level_in_mid_gap_eV": null, "growth_for_these_energies": {"chemical_potentials_from_elements_at_0_K_eV": {"La": -5.03, "C": 0.0}, "in_equilibrium_with": ["the phases into which the crystal would decompose, in its place", "elemental C", "solid La₂(CN₂)₃ (structure by analogy)"]}, "unpaired_electrons": {"+3": 0, "+2": 1, "+1": 0, "0": 1, "-1": 0, "-2": 1}, "capture_of_a_carrier": {"charge_before": 0, "captures": "electron", "zero_phonon_line_eV": 3.08, "relaxation_energy_eV": 1.02, "mean_phonon_energy_meV": 91, "huang_rhys_factor": 11.2, "classical_barrier_to_nonradiative_capture_eV": 1.03, "emission_peak_if_radiative_eV": 2.06, "emission_width_at_300_K_eV": 0.74}}, "bader_charges": {"method": "Bader's partition of r²SCAN's density in our DFT code, on VASP's structures and spins, in units of e. They are usually much smaller than formal charges.", "by_the_cell's_charge": {"+3": {"guest": 1.98, "atom_that_it_replaces": 1.94, "nearest_neighbours": [{"element": "C", "count": 2, "mean_charge": 1.84, "in_the_perfect_crystal": 1.94}, {"element": "N", "count": 7, "mean_charge": -1.45, "in_the_perfect_crystal": -1.89}]}, "+2": {"guest": 2.01, "atom_that_it_replaces": 1.94, "nearest_neighbours": [{"element": "C", "count": 2, "mean_charge": 1.85, "in_the_perfect_crystal": 1.94}, {"element": "N", "count": 5, "mean_charge": -1.47, "in_the_perfect_crystal": -1.81}]}, "+1": {"guest": 1.96, "atom_that_it_replaces": 1.94, "nearest_neighbours": [{"element": "C", "count": 1, "mean_charge": 1.86, "in_the_perfect_crystal": 1.94}, {"element": "N", "count": 3, "mean_charge": -1.48, "in_the_perfect_crystal": -1.81}]}, "−1": {"guest": 1.93, "atom_that_it_replaces": 1.94, "nearest_neighbours": [{"element": "N", "count": 2, "mean_charge": -2.09, "in_the_perfect_crystal": -1.81}]}, "−2": {"guest": 1.96, "atom_that_it_replaces": 1.94, "nearest_neighbours": [{"element": "N", "count": 2, "mean_charge": -2.12, "in_the_perfect_crystal": -1.81}]}}}, "second_code": {"method": "Our DFT code repeated the stable states in r²SCAN as single points on VASP's structures and spins, with its own PAW files and its own energies of the elements. It then searched each for a lower electronic state, with the spin free and the atoms held. The structures, the band edges, any change in a larger supercell and any hydrogen-like estimate are taken from the first calculation, so those aren't checked. For a localised carrier only the closed shell at its structure was repeated, since its energy is taken from that.", "levels_above_valence_band": {"(+3/+2)": {"VASP_eV": 1.16, "dft_eV": 1.25, "difference_as_percent_of_the_gap": 1.7}, "(+2/+1)": {"VASP_eV": 1.73, "dft_eV": 1.77, "difference_as_percent_of_the_gap": 0.6}, "(0/−1)": {"VASP_eV": 2.69, "dft_eV": 2.68, "difference_as_percent_of_the_gap": -0.2}, "(−1/−2)": {"VASP_eV": 4.54, "dft_eV": 4.59, "difference_as_percent_of_the_gap": 0.8}}, "search_by_charge": {"+3": "It found no state more than 0.05 eV lower.", "+2": "It found no state more than 0.05 eV lower.", "+1": "It found no state more than 0.05 eV lower.", "−1": "It found no state more than 0.05 eV lower.", "−2": "It found no state more than 0.05 eV lower."}}, "g0w0": {"method": "Our DFT code ran G₀W₀ from r²SCAN, without spin–orbit coupling, on the host's own cell, with a k-mesh of 3×3×3, and on the defect's closed shells, with the supercell's 84 sites and one k-point. A closed shell's quasiparticle gives the level with the atoms held, and our own code corrects that for the cell's size, taking its charge as a point. VASP's energy of the relaxation that follows is added where an electron leaves, and subtracted where one arrives. A level that takes several electrons at once is the mean of its steps. These levels weren't converged in the cell's size or checked against measurements, and a d or f level can depend strongly on the functional from which G₀W₀ starts.", "host's_gap_eV": 7.07, "levels": {"(+3/+2)": {"r²SCAN's_level_as_percent_of_HSE06's_gap": 20, "doubt": "Our DFT code warned of this quasiparticle, or it mixes several of r²SCAN's orbitals.", "G₀W₀'s_level_above_its_valence_band_eV": 1.77, "as_percent_of_its_gap": 25, "steps": [{"from_charge": 3, "to_charge": 2, "G₀W₀'s_level_with_the_atoms_held_eV": 2.92, "r²SCAN's_relaxation_energy_eV": 1.04, "change_in_a_larger_supercell_eV": -0.11}]}, "(+2/+1)": {"r²SCAN's_level_as_percent_of_HSE06's_gap": 30, "G₀W₀'s_level_above_its_valence_band_eV": 2.37, "as_percent_of_its_gap": 34, "steps": [{"from_charge": 1, "to_charge": 2, "G₀W₀'s_level_with_the_atoms_held_eV": 1.2, "r²SCAN's_relaxation_energy_eV": 1.18}]}, "(−1/−2)": {"r²SCAN's_level_as_percent_of_HSE06's_gap": 79, "G₀W₀'s_level_above_its_valence_band_eV": 5.66, "as_percent_of_its_gap": 80, "steps": [{"from_charge": -1, "to_charge": -2, "G₀W₀'s_level_with_the_atoms_held_eV": 7.34, "r²SCAN's_relaxation_energy_eV": 1.65, "change_in_a_larger_supercell_eV": -0.03}]}}}}, "HSE06": {"method": {"name": "HSE06 supercell at one k-point, with the atoms relaxed from where r²SCAN left them after a search in PBEsol, and also from where the other hybrid did, and from its own state with a further hole, and corrected for its size, with r²SCAN's changes of energy in a larger supercell of 168 atoms", "program": "Our DFT code, after the semilocal runs in VASP 6.6.1, with our own scripts for the search, the relaxations and the size correction", "known_error": "As it's run here, 22 levels of single acceptors were 0.12 eV from measured ones on average, or 29% of their mean depth. It gave no value for 2 more, which may be the harder ones. The tests of the method as it's run here weren't blind: the calculation, and our rules for which values count, were refined after results on those cases had been seen, though nothing was fitted to them. It usually binds a localised hole less deeply than the study in r²SCAN does."}, "values": {"host_band_gap_eV": 5.78, "stable_charges": [3, 2, 1, 0, -1, -2], "further_charges_may_be_stable": true, "transition_levels": [{"charges": "+3/+2", "above_valence_band_eV": 1.31, "below_conduction_band_eV": 4.48}, {"charges": "+2/+1", "above_valence_band_eV": 1.66, "below_conduction_band_eV": 4.12}, {"charges": "+1/0", "above_valence_band_eV": 1.92, "below_conduction_band_eV": 3.86}, {"charges": "0/-1", "above_valence_band_eV": 2.47, "below_conduction_band_eV": 3.32}, {"charges": "-1/-2", "above_valence_band_eV": 4.62, "below_conduction_band_eV": 1.17}], "capture_of_a_carrier": {"charge_before": 0, "captures": "electron", "zero_phonon_line_eV": 3.32, "relaxation_energy_eV": 1.52, "mean_phonon_energy_meV": null, "huang_rhys_factor": null, "classical_barrier_to_nonradiative_capture_eV": null, "emission_peak_if_radiative_eV": 1.79, "emission_width_at_300_K_eV": null}}}, "DD-RSH-CAM": {"method": {"name": "DD-RSH-CAM supercell at one k-point, with the atoms relaxed from where r²SCAN left them after a search in PBEsol, and also from where the other hybrid did, and from its own state with a further hole, and corrected for its size, with r²SCAN's changes of energy in a larger supercell of 168 atoms", "program": "Our DFT code, after the semilocal runs in VASP 6.6.1, with our own scripts for the search, the relaxations and the size correction", "known_error": "As it's run here, 20 levels of single acceptors were 0.53 eV from measured ones on average, or 122% of their mean depth, and mostly too deep. We count that as a miss. It gave no value for 4 more, which may be the harder ones. The tests of the method as it's run here weren't blind: the calculation, and our rules for which values count, were refined after results on those cases had been seen, though nothing was fitted to them. Localised holes have come out over 1 eV too deep, which for Li in MgO is over 150% of the measured depth."}, "values": {"host_band_gap_eV": 7.46, "stable_charges": [3, 1, 0, -1, -2], "further_charges_may_be_stable": true, "transition_levels": [{"charges": "+3/+1", "above_valence_band_eV": 2.34, "below_conduction_band_eV": 5.12}, {"charges": "+1/0", "above_valence_band_eV": 3.0, "below_conduction_band_eV": 4.46}, {"charges": "0/-1", "above_valence_band_eV": 3.68, "below_conduction_band_eV": 3.77}, {"charges": "-1/-2", "above_valence_band_eV": 5.56, "below_conduction_band_eV": 1.9}], "capture_of_a_carrier": {"charge_before": 0, "captures": "electron", "zero_phonon_line_eV": 3.77, "relaxation_energy_eV": 1.76, "mean_phonon_energy_meV": null, "huang_rhys_factor": null, "classical_barrier_to_nonradiative_capture_eV": null, "emission_peak_if_radiative_eV": 2.01, "emission_width_at_300_K_eV": null}}}}, "agreement": "The functionals r²SCAN, HSE06 and DD-RSH-CAM agree that this defect can turn positive (a donor level) or negative (an acceptor level), but not on its charges: in r²SCAN and HSE06 it is stable at a charge of +3, +2, +1, 0, −1 and −2; in DD-RSH-CAM at +3, +1, 0, −1 and −2. A level counts here however deep it is, and needn't dope the crystal. Further charges may be stable in each. Of the levels that can be compared, (+1/0) differs most: HSE06 and DD-RSH-CAM put it 33% and 40% of the way up their gaps, and differ by 7% of the gap. Levels that aren't settled in r²SCAN are left out of this comparison, and may differ more. These results aren't independent: the hybrids start from r²SCAN's structures and spins, from each other's, or from their own with a further hole, and try no other charge, and r²SCAN takes HSE06's band edges. At a charge of +1 their spins differ, with a net moment of 0 μB in r²SCAN, 0 μB in HSE06 and 2 μB in DD-RSH-CAM.", "explaining_quantities": {"about": "These are for the first supercell, and the charges that came out stable, except those whose energy is only an estimate. Each functional relaxes from the last one's structure, and stops once it's predicted to gain under 8 meV more (16 in r²SCAN, after its first step), so distances may be a few hundredths of an Å off its own minimum, or still the last one's. One k-point can split bonds that should be equal, by as much as 6% for a soft centre in a narrow gap, and so a splitting of that size doesn't show a real distortion. A guest's move off its site may be false too. Orbitals are Kohn–Sham ones at the supercell's one k-point, which misses the band edges, and count from that functional's own valence-band top with no correction for the cell's charge, so they aren't transition levels. The nearest atoms needn't all be bonded.", "host_band_edges_on_r²SCAN's_structure_with_the_mean_potentials_aligned": {"r²SCAN": {"valence_band_top_eV": 0.0, "conduction_band_bottom_eV": 4.94}, "HSE06": {"valence_band_top_eV": -0.61, "conduction_band_bottom_eV": 5.17}}, "host_static_permittivity_in_r²SCAN_principal_values": [5.0, 5.1, 8.9], "r²SCAN": {"moments_and_shares": "within VASP's atomic spheres", "nearest_atoms_of_the_replaced_atom_Å": {"N": [1.21, 1.21]}, "by_charge": {"+3": {"nearest_atoms_Å": {"N": [2.46, 2.55, 2.67, 2.67, 2.72, 2.78, 2.9], "C": [2.72, 2.85, 3.02]}, "guest_off_its_site_Å": 2.24, "largest_move_of_a_host_atom_Å": 1.32, "the_cell's_moment_μB": 0, "highest_filled_orbital": {"eV": 0.59, "percent_on_the_guest": 22}, "lowest_empty_orbital": {"eV": 2.34, "percent_on_the_guest": 13}}, "+2": {"nearest_atoms_Å": {"N": [2.31, 2.43, 2.71, 2.73, 2.76, 2.84], "C": [2.69, 2.73]}, "guest_off_its_site_Å": 2.49, "largest_move_of_a_host_atom_Å": 0.64, "the_cell's_moment_μB": 1, "moment_on_the_guest_μB": -0.01, "highest_filled_orbital": {"eV": 0.7, "percent_on_the_guest": 3}, "lowest_empty_orbital": {"eV": 2.39, "percent_on_the_guest": 12}}, "+1": {"nearest_atoms_Å": {"N": [2.24, 2.29, 2.71, 2.76], "C": [2.71, 2.78]}, "guest_off_its_site_Å": 2.32, "largest_move_of_a_host_atom_Å": 0.68, "the_cell's_moment_μB": 0, "highest_filled_orbital": {"eV": 1.47, "percent_on_the_guest": 7}, "lowest_empty_orbital": {"eV": 4.01, "percent_on_the_guest": 53}}, "0": {"nearest_atoms_Å": {"N": [2.04, 2.44]}, "guest_off_its_site_Å": 1.84, "largest_move_of_a_host_atom_Å": 1.6, "percent_of_the_trapped_carrier_on_the_guest": 7}, "-1": {"nearest_atoms_Å": {"N": [2.07, 2.3]}, "guest_off_its_site_Å": 1.73, "largest_move_of_a_host_atom_Å": 1.54, "the_cell's_moment_μB": 0, "highest_filled_orbital": {"eV": 1.38, "percent_on_the_guest": 16}, "lowest_empty_orbital": {"eV": 4.57, "percent_on_the_guest": 19}}, "-2": {"nearest_atoms_Å": {"N": [2.11, 2.33, 2.63]}, "guest_off_its_site_Å": 1.86, "largest_move_of_a_host_atom_Å": 1.55, "the_cell's_moment_μB": 1, "moment_on_the_guest_μB": 0.01, "highest_filled_orbital": {"eV": 2.21, "percent_on_the_guest": 4}, "lowest_empty_orbital": {"eV": 4.23, "percent_on_the_guest": 7}}}}, "HSE06": {"moments_and_shares": "Hirshfeld's and Voronoi's, in our DFT code", "nearest_atoms_of_the_replaced_atom_Å": {"N": [1.2, 1.2]}, "by_charge": {"+3": {"nearest_atoms_Å": {"N": [2.44, 2.56, 2.65, 2.66, 2.7, 2.74, 2.9], "C": [2.7, 2.85, 3.04]}, "guest_off_its_site_Å": 2.24, "largest_move_of_a_host_atom_Å": 1.3, "the_cell's_moment_μB": 0, "highest_filled_orbital": {"eV": 0.94, "percent_on_the_guest": 14}, "lowest_empty_orbital": {"eV": 3.54, "percent_on_the_guest": 11}}, "+2": {"nearest_atoms_Å": {"N": [2.3, 2.42, 2.7, 2.72, 2.77, 2.83, 2.88], "C": [2.67, 2.71]}, "guest_off_its_site_Å": 2.48, "largest_move_of_a_host_atom_Å": 0.64, "the_cell's_moment_μB": 1, "moment_on_the_guest_μB": 0.02, "highest_filled_orbital": {"eV": 0.75, "percent_on_the_guest": 2}, "lowest_empty_orbital": {"eV": 3.52, "percent_on_the_guest": 5}}, "+1": {"nearest_atoms_Å": {"N": [2.24, 2.25, 2.75, 2.77]}, "guest_off_its_site_Å": 1.98, "largest_move_of_a_host_atom_Å": 0.45, "the_cell's_moment_μB": 0, "highest_filled_orbital": {"eV": 0.32, "percent_on_the_guest": 6}, "lowest_empty_orbital": {"eV": 3.16, "percent_on_the_guest": 8}}, "0": {"nearest_atoms_Å": {"N": [2.12, 2.14]}, "guest_off_its_site_Å": 1.83, "largest_move_of_a_host_atom_Å": 0.45, "the_cell's_moment_μB": 1, "moment_on_the_guest_μB": -0.02, "highest_filled_orbital": {"eV": 1.52, "percent_on_the_guest": 8}, "lowest_empty_orbital": {"eV": 3.47, "percent_on_the_guest": 4}}, "-1": {"nearest_atoms_Å": {"N": [2.06, 2.31]}, "guest_off_its_site_Å": 1.73, "largest_move_of_a_host_atom_Å": 1.53, "the_cell's_moment_μB": 0, "highest_filled_orbital": {"eV": 1.38, "percent_on_the_guest": 8}, "lowest_empty_orbital": {"eV": 5.55, "percent_on_the_guest": 7}}, "-2": {"nearest_atoms_Å": {"N": [2.11, 2.34, 2.61]}, "guest_off_its_site_Å": 1.83, "largest_move_of_a_host_atom_Å": 1.55, "the_cell's_moment_μB": 1, "moment_on_the_guest_μB": 0.03, "highest_filled_orbital": {"eV": 2.23, "percent_on_the_guest": 3}, "lowest_empty_orbital": {"eV": 5.07, "percent_on_the_guest": 3}}}}, "DD-RSH-CAM": {"moments_and_shares": "Hirshfeld's and Voronoi's, in our DFT code", "nearest_atoms_of_the_replaced_atom_Å": {"N": [1.19, 1.19]}, "by_charge": {"+3": {"nearest_atoms_Å": {"N": [2.31, 2.48, 2.62, 2.72, 2.77, 2.84, 2.88], "C": [2.7, 2.89]}, "guest_off_its_site_Å": 2.11, "largest_move_of_a_host_atom_Å": 1.39, "the_cell's_moment_μB": 0, "highest_filled_orbital": {"eV": 1.64, "percent_on_the_guest": 16}, "lowest_empty_orbital": {"eV": 5.9, "percent_on_the_guest": 24}}, "+1": {"nearest_atoms_Å": {"N": [2.24, 2.24, 2.75, 2.75]}, "guest_off_its_site_Å": 1.95, "largest_move_of_a_host_atom_Å": 0.43, "the_cell's_moment_μB": 2, "moment_on_the_guest_μB": 0.08, "highest_filled_orbital": {"eV": 0.42, "percent_on_the_guest": 5}, "lowest_empty_orbital": {"eV": 4.77, "percent_on_the_guest": 13}}, "0": {"nearest_atoms_Å": {"N": [2.02, 2.27]}, "guest_off_its_site_Å": 1.78, "largest_move_of_a_host_atom_Å": 0.54, "the_cell's_moment_μB": 1, "moment_on_the_guest_μB": 0.01, "highest_filled_orbital": {"eV": 1.47, "percent_on_the_guest": 7}, "lowest_empty_orbital": {"eV": 5.81, "percent_on_the_guest": 6}}, "-1": {"nearest_atoms_Å": {"N": [2.06, 2.32]}, "guest_off_its_site_Å": 1.7, "largest_move_of_a_host_atom_Å": 1.51, "the_cell's_moment_μB": 0, "highest_filled_orbital": {"eV": 1.45, "percent_on_the_guest": 7}, "lowest_empty_orbital": {"eV": 7.25, "percent_on_the_guest": 4}}, "-2": {"nearest_atoms_Å": {"N": [2.1, 2.35, 2.63]}, "guest_off_its_site_Å": 1.79, "largest_move_of_a_host_atom_Å": 1.51, "the_cell's_moment_μB": 1, "moment_on_the_guest_μB": 0.03, "highest_filled_orbital": {"eV": 2.19, "percent_on_the_guest": 2}, "lowest_empty_orbital": {"eV": 6.85, "percent_on_the_guest": 3}}}}}, "structure": {"host": {"relaxed_in": "r²SCAN", "relaxed_by": "our DFT code", "cell": {"a": 5.467, "b": 13.926, "c": 4.85}, "sites": [["Si", "8b", 0.097, 0.2023, 0], ["C", "4a", 0, 0, 0.0491], ["N", "8b", 0.0282, 0.0856, 0.0553], ["N", "8b", 0.1257, 0.228, 0.6543]], "starting_structure": "a calculated one from the Materials Project"}, "defect_in_r²SCAN": {"supercell_vectors_Å": [[10.935, 0.0, 0.0], [5.467, -6.963, -7.274], [5.467, 6.963, -7.274]], "the_16_nearest_atoms_from_the_guest_by_charge_Å": {"+3": [["N", -0.02, 1.45, 1.99], ["N", -2.48, -0.57, -0.24], ["N", -0.3, -0.71, -2.55], ["N", 2.56, -0.72, -0.21], ["C", 2.65, 0.5, -0.29], ["N", -0.85, -2.58, 0.21], ["N", -0.31, 0.55, 2.71], ["C", -0.2, 0.49, -2.8], ["N", 2.35, 1.67, -0.26], ["C", -2.96, 0.57, -0.27], ["Si", -0.76, -2.33, 1.94], ["N", -0.06, 1.68, -2.73], ["Si", -2.43, -2.28, -0.52], ["N", 0.43, 3.56, 0.23], ["N", -3.23, 1.73, -0.22], ["Si", 0.33, -3.71, -0.51]], "+2": [["N", -2.23, -0.59, -0.13], ["N", -2.29, 0.76, -0.23], ["C", 0.26, 0.04, 2.67], ["N", 0.39, -1.11, -2.44], ["N", 0.39, -1.14, 2.45], ["C", 0.3, 0.08, -2.72], ["N", 2.58, -0.99, -0.03], ["N", 0.08, 1.23, 2.56], ["N", 0.19, 1.28, -2.6], ["N", -0.45, 2.95, 0.45], ["C", 3.02, 0.15, -0.05], ["N", 0.93, -3.05, 0.47], ["Si", -2.06, 2.54, -0.31], ["N", 3.24, 1.33, -0.01], ["Si", -0.3, 2.89, 2.2], ["Si", 0.79, -2.82, 2.19]], "+1": [["N", -2.17, -0.53, 0.04], ["N", -2.08, 0.88, -0.4], ["N", 0.58, -0.97, -2.46], ["C", 0.46, 0.16, 2.67], ["N", 0.6, -1.03, 2.49], ["C", 0.51, 0.22, -2.73], ["N", 2.76, -0.88, -0.04], ["N", 0.26, 1.35, 2.58], ["N", 0.41, 1.41, -2.67], ["N", -0.27, 3.07, 0.44], ["N", 1.11, -2.94, 0.47], ["C", 3.17, 0.27, -0.06], ["Si", -1.91, 2.58, -0.32], ["Si", -2.77, -2.16, -0.31], ["Si", 0.98, -2.7, 2.19], ["Si", -0.12, 3.0, 2.17]], "0": [["N", 1.93, 0.65, -0.17], ["N", 0.33, -2.35, 0.58], ["N", -1.14, 0.71, 2.41], ["N", -1.12, 0.68, -2.46], ["C", -1.05, -0.53, -2.6], ["C", -0.96, -0.48, 2.69], ["N", -1.59, 2.55, 0.45], ["N", -0.91, -1.72, -2.46], ["Si", 2.36, 2.23, -0.34], ["N", -0.71, -1.64, 2.84], ["N", 1.12, 3.27, 0.43], ["Si", -1.5, 2.35, 2.18], ["Si", -0.38, 3.6, -0.29], ["N", -3.59, 0.75, -0.03], ["C", -3.71, -0.46, -0.06], ["N", -0.22, 3.24, -1.96]], "-1": [["N", 1.92, 0.72, -0.29], ["N", 0.3, -2.22, 0.54], ["N", -1.25, 0.8, 2.36], ["C", -1.09, -0.39, 2.64], ["N", -1.22, 0.75, -2.51], ["C", -1.17, -0.46, -2.64], ["N", -1.71, 2.63, 0.37], ["N", -1.05, -1.65, -2.54], ["Si", 2.27, 2.31, -0.44], ["N", -0.85, -1.56, 2.77], ["N", 1.01, 3.33, 0.35], ["Si", -1.61, 2.43, 2.1], ["Si", -0.39, -3.19, 1.84], ["Si", 0.88, -3.59, -0.26], ["Si", -0.5, 3.67, -0.37], ["N", -3.72, 0.82, -0.11]], "-2": [["N", 1.94, 0.83, -0.04], ["N", 0.45, -2.14, 0.8], ["N", -1.11, 0.81, -2.24], ["N", -0.76, -1.49, -2.14], ["N", -1.11, 0.82, 2.5], ["C", -1.02, -0.38, -2.75], ["C", -0.94, -0.36, 2.84], ["N", -1.55, 2.72, 0.61], ["Si", 2.38, 2.39, -0.18], ["N", -0.73, -1.52, 3.05], ["Si", 1.01, -3.51, -0.01], ["N", -3.56, 0.9, 0.12], ["C", -3.67, -0.3, 0.09], ["Si", -1.45, 2.46, 2.33], ["N", 1.17, 3.5, 0.59], ["Si", -0.24, -3.12, 2.09]]}}}, "notes": {"on all the methods": ["Charges from +3 to −2 were calculated, in a supercell of 84 atoms whose images lie 10.9 Å apart. There, at one mean-value k-point, away from Γ, VASP relaxed 119 defect structures with PBEsol, and then, with r²SCAN, the best at each charge that the defect held. A relaxation stops, often at its first step in the second functional, once it is predicted to gain under 4 meV more in the first or 8 meV in the second (16 after its first step), and that gain is counted. One that runs out of steps may have up to 50 meV left. The size correction (after Kumagai and Oba) uses a static permittivity of 5.0 to 8.9 by axis. Of the structures in PBEsol, 72 began from random distortions, at charges of +3, +2, +1, 0, −1 and −2, and one of these came to no usable end. Where PBEsol left other forms near the best there, the lowest few were relaxed in r²SCAN too. Last, five in PBEsol began from the best structure of a nearby charge. That stage, with its finds carried to nearby charges, lowered the first supercell's own state by 0.18 eV at 0 and 0.58 eV at −1. Since the first supercell's size can decide between close structures, two more of them, at charges of +2 and +1, were relaxed in r²SCAN in a larger one too. No clearly lower state came of that.", "Only the nearest neighbours are listed, so longer bonds may be left out.", "Every value leaves out spin–orbit coupling, which in r²SCAN hardly changes the host's gap.", "The host was relaxed with its symmetry kept. On a coarser k-mesh that both codes took, VASP's gap with the supercell's PAW files differs from our DFT code's in HSE06 by +0.001 eV (+0.0%), and in DD-RSH-CAM by +0.026 eV (+0.4%).", "DD-RSH-CAM's share of exact exchange comes from the electronic permittivity in r²SCAN, and wasn't made self-consistent. Fitted to the screening in the random-phase approximation on r²SCAN's bands, its inverse range is 1.31 Å⁻¹.", "The search can still miss a lower structure. In 91 settled defects of a random sample, twelve further random starting structures at each charge that they held lowered the least energy at some Fermi level by over 0.1 eV in 11, in r²SCAN's first supercell. The median of those falls was 0.4 eV (17% of the gap), and the largest 1.9 eV. Counting unstable charges too, 27 of 424 states fell by over 0.1 eV. This record's values include no such further random structures.", "At a charge of 0, the stage with random starts replaced the search's earlier state, for a gain of under 0.5 eV. That earlier state didn't go on to any larger supercell or hybrid, where it could be the lower. ", "To scale any error here, 0.1 eV is 1.7% of this crystal's gap in HSE06. The tests and other runs of ours that the methods' notes cite mostly used earlier builds of the programs."], "on r²SCAN": ["Aligned by the mean electrostatic potential, HSE06's valence-band top lies 0.61 eV below r²SCAN's, and its conduction-band bottom 0.23 eV above r²SCAN's, whose gap is 4.94 eV with the supercell's settings. Unless it is said below, a deep level stays put while those edges move, so its depth changes by that edge's shift.", "With r²SCAN, VASP also relaxed the states that are stable or nearly so in a larger supercell, of 168 atoms whose images lie 13.9 Å apart, and corrected them likewise. That changed their energies by +0.16 eV at +3, +0.05 eV at +2, +0.05 eV at +1, +0.06 eV at 0, 0.00 eV at 0 with the hole trapped, +0.07 eV at −1 and +0.04 eV at −2. The results include those changes, while the structures and the relaxation that follows a capture are the first cell's. Any other charge takes the change of the nearest one that was repeated without a trapped carrier. Counting from the valence-band top, the first cell alone gave (+3/+2) at 1.27 eV; (+2/+1) at 1.74 eV; (+1/0) unsettled at 1.79 eV; (0/−1) at 2.62 eV; (−1/−2) at 4.58 eV. A still larger cell might move (+3/+2) by up to as much again, either way.", "The level (+1/0) isn't settled, since if the localised hole comes out too deep, it comes out too near the valence band. The crossing (+1/−1) doesn't depend on that, and lies 2.22 eV above the valence-band top. At the level (0/−1) the hole is localised on a pair of N that were 2.45 Å apart. Its energy is taken from the orbital that it empties, in the distorted cell with that orbital filled, since r²SCAN would spread it out, and moves with the valence-band top from r²SCAN to HSE06.", "At a charge of −1, it has 2 N at 2.07 to 2.30 Å, where C had 2 N at 1.20 Å, and lies 1.7 Å off the site, and one N atom has moved 1.5 Å away from the defect's site. At a charge of −2, with one unpaired electron and 58% of the atoms' spin on one C, it has 2 N at 2.11 to 2.33 Å, where C had 2 N at 1.20 Å, and lies 1.9 Å off the site, and one N atom has moved 1.5 Å away from the defect's site. At a charge of +1, it has 3 N at 2.24 to 2.71 Å and 1 C at 2.71 Å, where C had 2 N at 1.20 Å, and lies 2.3 Å off the site, and two N have formed a bond of 1.48 Å. At a charge of +2, with one unpaired electron and 90% of the atoms' spin on two N, it has 5 N at 2.31 to 2.76 Å and 2 C at 2.69 to 2.73 Å, where C had 2 N at 1.20 Å, and lies 2.5 Å off the site, and two N have formed a bond of 1.36 Å. At a charge of +3, it has 7 N at 2.46 to 2.90 Å and 2 C at 2.72 to 2.85 Å, where C had 2 N at 1.20 Å, and lies 2.2 Å off the site, and one N atom has moved 1.3 Å off its site, and two N have formed a bond of 1.19 Å. At a charge of 0 the defect has the localised hole. It is shared by two N, which close from 2.45 to 2.27 Å and hold 47% and 35% of its orbital.", "By these energies the crystal can't form from N₂ at 1000 K and 1 bar (−1.03 eV for N), so, of the growths that its competing phases allow, the one that needs the least of that gas is taken, whether or not it is the best. These energies put the crystal 82 meV per atom above its competing phases of other formulas, so it is taken as level with them, which narrows the chemical potentials' range or fixes them.", "At a charge of 0 the defect can capture an electron from the conduction-band bottom, which frees 3.08 eV. The atoms then move, by 2.2 amu^½ Å in mass-weighted distance, and give 1.02 eV to phonons, so the emission peaks at 2.06 eV. Of that relaxation, 0.31 eV is the correction for the cell's size, mostly for the ions' polarisation beyond it. The motion and its forces are only those within the cell. By the forces that set off that motion, the phonons' mean energy is 91 meV, and so the Huang–Rhys factor is 11. That makes the band 0.72 eV wide at half its height in the cold, and 0.74 eV at 300 K. The two states' parabolas cross 1.0 eV up, which is the classical barrier to capture without light. Any error in HSE06's gap passes into these energies. Stiff modes rule the phonons' mean energy, so the Huang–Rhys factor is a lower bound. The electron is taken from its band's edge, though by this method it first traps itself in this crystal, by 1.38 eV, which would lower the zero-phonon line by as much. In our tests of an earlier version of this method in GaN, emission peaks were 0.15 to 0.9 eV too low, or 4 to 26% of its gap.", "Where La has a partly filled d or f shell, its levels are less sure, since r²SCAN misplaces such a shell. The search stops at a charge of −2, though the defect may have room for more electrons. So a level may be missing, and the formation energy too high where the Fermi level is high. Runs beyond it were made, but some didn't settle or moved atoms too far out for this cell.", "By this method a hole also traps itself in the perfect crystal, by 0.30 eV, so no more than the rest of its depth binds it to the defect.", "These numbers aren't settled, and are only for information. Counted from the valence-band top, the runs put the level (+1/0) at 1.74 eV. In mid-gap the formation energy came out at 5.17 eV.", "No growth is in equilibrium with so unstable a crystal. ", "The supercell's shape and volume were held, and the strain around this La reaches its images, so the formation energies may be too high or too low.", "The size correction reaches 3.4 eV in the first supercell, so the energy at a charge of +3 and +2 is less sure. By this method, the last electron at a charge of −2 is bound hardly more deeply, if at all, than one that traps itself in the perfect crystal, which gains 1.38 eV with its self-interaction avoided. So it may belong or pass to the host, and that charge may not be stable. The charge +1 is stable by only 0.01 eV, which is within this method's error, so it may not be stable at all. HSE06 often makes so wide a gap too narrow, by a few tenths of an eV or, in the widest, by over 2 eV, so levels may lie further from one edge or both than is given, and one just inside the true gap may be missed. The edges' error also passes into the formation energies of charged states, and of those with a shallow or localised carrier.", "The chemical potentials rest on energies at 0 K in r²SCAN, by our DFT code, of the elements, the host and any competing phases, each relaxed within its symmetry and searched for lower magnetic states in small cells. Those phases were picked from lists of known and predicted crystals by earlier calculations and learned potentials' estimates, so one may have been missed. Unmeasured cells that seem to be only the host with a little of the guest weren't counted.", "The formation energy depends only on the difference between the two chemical potentials, and other pairs may give the same.", "The potentials depend on a compound of which our lists have no measured structure. If it isn't really so stable, the defect would usually cost less.", "At a charge of +1, +2 and +3 it has moved so far that it is really an interstitial beside a vacancy.", "This La has no valence electron left to give once the defect's charge is −1, so at +1 and +3 the further holes are on the host's atoms."], "on HSE06": ["Our DFT code then relaxed the perfect cell and nine of the defect's structures in HSE06, on the same lattice. The perfect cell's atoms moved by up to 0.01 Å, which gained 0.07 eV, and the defect's structures were given the same moves beforehand. The valence-band top and the gap of 5.78 eV are HSE06's by our DFT code for the crystal's own cell, whose atoms were relaxed likewise, but on a k-mesh and with its symmetry kept. That widened the gap by 0.01 eV.", "At each structure's end our DFT code searched for a lower electronic state, with the net spin free. The atoms were held in that search, so it can miss a state that is lower only once they have moved. At a charge of +1 the state that counts is that search's, with opposed moments and no net spin, and lies 0.07 eV below the state with two unpaired electrons from which the search began, which is part of its gain on relaxing.", "At a charge of +3 the defect was also relaxed from the structure and spin that it first had in DD-RSH-CAM, which gave no clearly lower state that it holds tightly. At a charge of +1 the defect was also relaxed from this hybrid's state at a charge of 0, with a further hole put on another N nearby, which gave the state that counts, whose gain on relaxing is from there. It takes the larger supercell's change at 0, whatever is said of its own charge.", "With r²SCAN, VASP also relaxed the states that are stable or nearly so in a larger supercell, of 168 atoms whose images lie 13.9 Å apart, and corrected them likewise. That changed their energies by +0.16 eV at +3, +0.05 eV at +2, +0.05 eV at +1, 0.00 eV at 0, +0.07 eV at −1 and +0.04 eV at −2. HSE06 wasn't run in that cell, and its energies at those charges are given the same changes. A still larger cell might move a level by up to as much again, either way. Any other charge takes the change of the nearest one that was repeated without a trapped carrier. Where its own hole is spread and not trapped, that state takes the change of the one without it.", "As the Fermi level rises through the gap, the defect's charge goes from +3 to +2, then +1, then 0, then −1, then −2. (+3/+2) lies 1.31 eV above the valence-band top and 4.48 eV below the conduction-band bottom. (+2/+1) lies 1.66 eV above the valence-band top and 4.12 eV below the conduction-band bottom. (+1/0) lies 1.92 eV above the valence-band top and 3.86 eV below the conduction-band bottom. (0/−1) lies 2.47 eV above the valence-band top and 3.32 eV below the conduction-band bottom. (−1/−2) lies 4.62 eV above the valence-band top and 1.17 eV below the conduction-band bottom.", "Counting from the valence-band top, the study from r²SCAN's energies, in HSE06's gap of 5.77 eV on r²SCAN's structure, has (+3/+2) at 1.16 eV; (+2/+1) at 1.73 eV; (+1/0) unsettled at 1.74 eV; (0/−1) at 2.69 eV; (−1/−2) at 4.54 eV. That study's energy at a charge of 0 isn't plain r²SCAN's, whose self-interaction tends to spread a carrier. The trapped hole's energy is taken from its orbital, as calculated in the same structure without that carrier.", "At a charge of −1, it has 2 N at 2.06 to 2.31 Å, where C had 2 N at 1.20 Å, and lies 1.7 Å off the site, and one N atom has moved 1.5 Å away from the defect's site. At a charge of 0, with one unpaired electron and 80% of the atoms' spin on two N, it has 2 N at 2.13 Å, where C had 2 N at 1.20 Å, and lies 1.8 Å off the site. At a charge of −2, with one unpaired electron and 53% of the atoms' spin on one C, it has 2 N at 2.11 to 2.34 Å, where C had 2 N at 1.20 Å, and lies 1.8 Å off the site, and one N atom has moved 1.6 Å away from the defect's site. At a charge of +1, it has 2 N at 2.24 Å, where C had 2 N at 1.20 Å, and lies 2.0 Å off the site. At a charge of +2, with one unpaired electron and 81% of the atoms' spin on two N, it has 5 N at 2.30 to 2.77 Å and 2 C at 2.67 to 2.71 Å, where C had 2 N at 1.20 Å, and lies 2.5 Å off the site, and two N have formed a bond of 1.36 Å.", "The defect's own relaxation in HSE06 gained 0.03 eV at +3, 0.02 eV at +2, 1.88 eV at +1, 0.02 eV at 0, 0.03 eV at −1 and 0.04 eV at −2. With self-interaction taken out, the study in r²SCAN traps a hole 2.69 eV from the valence-band top, at a charge of 0. Methods can differ by half an eV or more on such a carrier, even on one structure.", "At a charge of 0 the defect can capture an electron from the conduction-band bottom, which frees 3.32 eV. The atoms then rearrange, by 22.9 amu^½ Å in mass-weighted distance, and give 1.52 eV to phonons, so the emission peaks at 1.79 eV. Of that relaxation, 0.34 eV is the correction for the cell's size, mostly for the ions' polarisation beyond it. The motion and its forces are only those within the cell. An atom moves by 1.5 Å or more, even to the nearest copy of the final structure. Any error in HSE06's gap passes into these energies. So this capture's relaxation probably includes a step from one well to another, which one pair of parabolas doesn't describe, and no phonon energy, Huang–Rhys factor, barrier or width is given. This hybrid's light, as it's calculated here, wasn't checked against measurement.", "Where La has a partly filled d or f shell, its levels are less sure, since its starting structures and spins come from semilocal functionals, and a hybrid too can misplace such a shell. The search stops at a charge of −2, though the defect may have room for more electrons. So a level may be missing where the Fermi level is high. Runs beyond it were made, but some didn't settle or moved atoms too far out for this cell.", "In the study in r²SCAN, the last electron at a charge of −2 is bound hardly more deeply, if at all, than one that traps itself in the perfect crystal, which gains 1.38 eV with its self-interaction avoided. So it may belong or pass to the host, and that charge may not be stable. HSE06 often makes so wide a gap too narrow, by a few tenths of an eV or, in the widest, by over 2 eV, so levels may lie further from one edge or both than is given, and one just inside the true gap may be missed.", "The search can miss holes that are trapped on separate anions, and the hybrid was given a further start for them only where its notes say so, on one choice of atoms. So a state with several holes may lie lower than any here, by some tenths of an eV or more, which would move or add levels on the valence band's side.", "A further hole began with its spin parallel to the others. ", "At a charge of +1 and +2 it has moved so far that it is really an interstitial beside a vacancy.", "This La has no valence electron left to give once the defect's charge is −1, so at +1 the further holes are on the host's atoms."], "on DD-RSH-CAM": ["Our DFT code then relaxed the perfect cell and nine of the defect's structures in DD-RSH-CAM, on the same lattice. The perfect cell's atoms moved by up to 0.05 Å, which gained 0.36 eV, and the defect's structures were given the same moves beforehand. The valence-band top and the gap of 7.46 eV are DD-RSH-CAM's by our DFT code for the crystal's own cell, whose atoms were relaxed likewise, but on a k-mesh and with its symmetry kept. That widened the gap by 0.04 eV. DD-RSH-CAM's share of exact exchange falls from 100% at short range to 30% at long range, which is the inverse of the crystal's electronic permittivity, and is half way between at 0.4 Å.", "At each structure's end our DFT code searched for a lower electronic state, with the net spin free. The atoms were held in that search, so it can miss a state that is lower only once they have moved. For the states that count it found none more than 0.03 eV lower.", "At a charge of +3 the defect was also relaxed from the structure and spin that it first had in HSE06, which gave no clearly lower state that it holds tightly. At a charge of +1 the defect was also relaxed from this hybrid's state at a charge of 0, with a further hole put on another N nearby, which gave the state that counts, whose gain on relaxing is from there. It takes the larger supercell's change at 0, whatever is said of its own charge.", "With r²SCAN, VASP also relaxed the states that are stable or nearly so in a larger supercell, of 168 atoms whose images lie 13.9 Å apart, and corrected them likewise. That changed their energies by +0.16 eV at +3, +0.05 eV at +2, +0.05 eV at +1, 0.00 eV at 0, +0.07 eV at −1 and +0.04 eV at −2. DD-RSH-CAM wasn't run in that cell, and its energies at those charges are given the same changes. A still larger cell might move a level by up to as much again, either way. Any other charge takes the change of the nearest one that was repeated without a trapped carrier. Where its own hole is spread and not trapped, that state takes the change of the one without it.", "As the Fermi level rises through the gap, the defect's charge goes from +3 to +1, then 0, then −1, then −2. (+3/+1) lies 2.34 eV above the valence-band top and 5.12 eV below the conduction-band bottom. It takes more than one electron at once (negative U), and there the charge +2 lies 0.65 eV higher. (+1/0) lies 3.00 eV above the valence-band top and 4.46 eV below the conduction-band bottom. (0/−1) lies 3.68 eV above the valence-band top and 3.77 eV below the conduction-band bottom. (−1/−2) lies 5.56 eV above the valence-band top and 1.90 eV below the conduction-band bottom.", "Counting from the valence-band top, the study from r²SCAN's energies, in HSE06's gap of 5.8 eV, has (+3/+2) at 1.16 eV; (+2/+1) at 1.73 eV; (+1/0) unsettled at 1.74 eV; (0/−1) at 2.69 eV; (−1/−2) at 4.54 eV. That puts (+3/+2) 4.62 eV, (+2/+1) 4.04 eV, (0/−1) 3.08 eV and (−1/−2) 1.23 eV below HSE06's conduction-band bottom. That study's energy at a charge of 0 isn't plain r²SCAN's, whose self-interaction tends to spread a carrier. The trapped hole's energy is taken from its orbital, as calculated in the same structure without that carrier.", "At a charge of −1, it has 2 N at 2.06 to 2.32 Å, where C had 2 N at 1.19 Å, and lies 1.7 Å off the site, and one N atom has moved 1.5 Å away from the defect's site. At a charge of 0, with one unpaired electron and 76% of the atoms' spin on one N, it has 2 N at 2.02 to 2.27 Å, where C had 2 N at 1.19 Å, and lies 1.8 Å off the site. At a charge of −2, with one unpaired electron and 55% of the atoms' spin on one C, it has 2 N at 2.10 to 2.35 Å, where C had 2 N at 1.19 Å, and lies 1.8 Å off the site, and one N atom has moved 1.5 Å away from the defect's site. At a charge of +1, with two unpaired electrons and 80% of the atoms' spin on two N, it has 2 N at 2.24 Å, where C had 2 N at 1.19 Å, and lies 2.0 Å off the site. At a charge of +3, it has 5 N at 2.31 to 2.77 Å and 1 C at 2.70 Å, where C had 2 N at 1.19 Å, and lies 2.1 Å off the site, and one N atom has moved 1.4 Å towards the defect's site, and two N have formed a bond of 1.20 Å.", "The defect's own relaxation in DD-RSH-CAM gained 0.30 eV at +3, 0.13 eV at +2, 0.40 eV at +1, 0.31 eV at 0, 0.25 eV at −1 and 0.27 eV at −2. With self-interaction taken out, the study in r²SCAN traps a hole 2.69 eV from the valence-band top, at a charge of 0. Methods can differ by half an eV or more on such a carrier, even on one structure.", "At a charge of 0 the defect can capture an electron from the conduction-band bottom, which frees 3.77 eV. The atoms then rearrange, by 23.1 amu^½ Å in mass-weighted distance, and give 1.76 eV to phonons, so the emission peaks at 2.01 eV. Of that relaxation, 0.37 eV is the correction for the cell's size, mostly for the ions' polarisation beyond it. The motion and its forces are only those within the cell. An atom moves by 1.5 Å or more, even to the nearest copy of the final structure. Any error in DD-RSH-CAM's gap passes into these energies. So this capture's relaxation probably includes a step from one well to another, which one pair of parabolas doesn't describe, and no phonon energy, Huang–Rhys factor, barrier or width is given. This hybrid's light, as it's calculated here, wasn't checked against measurement.", "Where La has a partly filled d or f shell, its levels are less sure, since its starting structures and spins come from semilocal functionals, and a hybrid too can misplace such a shell. The search stops at a charge of −2, though the defect may have room for more electrons. So a level may be missing where the Fermi level is high. Runs beyond it were made, but some didn't settle or moved atoms too far out for this cell.", "In the study in r²SCAN, the last electron at a charge of −2 is bound hardly more deeply, if at all, than one that traps itself in the perfect crystal, which gains 1.38 eV with its self-interaction avoided. So it may belong or pass to the host, and that charge may not be stable.", "The search can miss holes that are trapped on separate anions, and the hybrid was given a further start for them only where its notes say so, on one choice of atoms. So a state with several holes may lie lower than any here, by some tenths of an eV or more, which would move or add levels on the valence band's side.", "A further hole began with its spin parallel to the others. ", "At a charge of +1 and +3 it has moved so far that it is really an interstitial beside a vacancy.", "This La has no valence electron left to give once the defect's charge is −1, so at +3 the further holes are on the host's atoms."]}, "run_times": ["HSE06 single point, with a search for lower states, in our DFT code, 2 runs (84 atoms): 149 to 262 s each on 8 vCPUs (AMD EPYC, Intel Xeon).", "HSE06 relaxation, with a search for lower states, in our DFT code, 11 runs (84 atoms): 236 to 1,988 s each on 8 vCPUs (AMD EPYC, Intel Xeon).", "HSE06 band edges of the host in our DFT code (14 atoms): 15 s on 16 vCPUs (AMD EPYC).", "HSE06 relaxation of the host's own cell in our DFT code (14 atoms): 46 s on 8 vCPUs (Intel Xeon).", "HSE06 band edges of the host in our DFT code (14 atoms): 40 s on 8 vCPUs (AMD EPYC).", "DD-RSH-CAM single point, with a search for lower states, in our DFT code, 2 runs (84 atoms): 283 to 448 s each on 8 vCPUs (AMD EPYC, Intel Xeon).", "DD-RSH-CAM relaxation, with a search for lower states, in our DFT code, 12 runs (84 atoms): 471 to 3,309 s each on 8 vCPUs (AMD EPYC, Intel Xeon).", "DD-RSH-CAM band edges of the host in our DFT code (14 atoms): 22 s on 16 vCPUs (AMD EPYC).", "DD-RSH-CAM relaxation of the host's own cell in our DFT code (14 atoms): 86 s on 8 vCPUs (AMD EPYC).", "DD-RSH-CAM band edges of the host in our DFT code (14 atoms): 120 s on 8 vCPUs (Intel Xeon).", "HSE06 single point of a reference in our DFT code, 2 runs (4 atoms): 26 to 67 s each on 8 vCPUs (AMD EPYC).", "r²SCAN single point, with a search for lower states, in our DFT code, 7 runs (84 atoms): 35 to 73 s each on 8 vCPUs (AMD EPYC).", "r²SCAN single point of a reference in our DFT code, 2 runs (4 atoms): 4 to 13 s each on 8 vCPUs (AMD EPYC, Intel Xeon).", "G₀W₀ of the host in our DFT code (14 atoms): 20 s on 16 vCPUs (Intel Xeon).", "G₀W₀ of a doped supercell in our DFT code, 3 runs (84 atoms): 43 to 167 s each on 16 vCPUs (AMD EPYC, Intel Xeon)."]}